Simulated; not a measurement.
{"formula": "InSe", "space_group": "P-6m2", "property": "band gap's change with temperature", "method": {"name": "the non-adiabatic theory of Allen, Heine and Cardona, with r²SCAN's electrons and harmonic phonons from displaced atoms in a supercell", "program": "VASP 6.6.1, with our DFT code for the Born charges and the electronic permittivity; UPET 0.3.1 for the learned potentials; phonopy 4.13.0 to test the phonons; and our own scripts for the force constants, the longest polar waves and Fröhlich's estimate", "known_error": "In our tests on tetrahedral group IV, III–V and II–VI semiconductors, 12 slopes near 300 K were typically 12% off measurement, mostly too gentle, and 15 zero-point shifts 40% off (most against the values in Miglio et al., arXiv:2011.12765), mostly too large in size, but other crystals may err far more: in LiH the method missed nearly all of the gap's measured fall from 0 to 300 K."}, "notes": ["Each shift, and each change of the cell, is from the static crystal, whose atoms are at rest. A band edge's shift is positive upward in energy. The edges' wave vectors are the ground state's, and a real or warm crystal may order its valleys otherwise. Excitons, spin–orbit coupling and the phonons' anharmonicity are left out.", "The phonons were calculated in one supercell, of 128 atoms and with one wave vector for its electrons, and interpolated to a mesh of 24×24×6, with a correction for longer polar waves.", "The interpolation has the atoms' dipoles but not their quadrupoles, which overstates the piezoelectric coupling to sound, and can steepen the gap's fall by a few hundredths of a meV/K.", "The vibrations are calculated without rVV10, in the cell that was relaxed with it.", "In our tests on layered HfS₂ and MoSe₂, the gap's fall from 0 to 300 K at a fixed lattice was a fifth and a half of the measured one (PMC9502516 and PMC8978178), and the expansion made both misses larger.", "Fröhlich's binding, αħω, is what the field of the polar phonons alone would give a carrier at its band edge, and is only for comparison. Its mass is the square of the mean of √m over directions and over the edge's bands, a polar phonon's energy from the edge."], "caution": "Some of these results are doubtful; see the notes after them.", "structure": {"cell": {"a": 4.019, "c": 16.836}, "sites": [["In", "2g", 0, 0, 0.0827], ["In", "2h", "1/3", "2/3", 0.4173], ["Se", "2g", 0, 0, 0.342], ["Se", "2i", "2/3", "1/3", 0.158]], "relaxed_in": "r²SCAN+rVV10", "starting_structure": "a calculated one from the Materials Project"}, "values": {"slope_at_300_K_meV_per_K": null, "zero_point_shift_meV": null, "shift_at_300_K_meV": null, "change_from_0_to_300_K_meV": null, "band_gap_at_300_K_in_r²SCAN+rVV10_eV": null, "by_vibrations_at_a_fixed_lattice": {"slope_at_300_K_meV_per_K": -0.33, "zero_point_shift_meV": -45, "shift_at_300_K_meV": -123}, "valence_edge_at_a_fixed_lattice": {"at": "Γ", "slope_at_300_K_meV_per_K": 0.06, "zero_point_shift_meV": 20, "shift_at_300_K_meV": 32}, "conduction_edge_at_a_fixed_lattice": {"at": "Γ", "slope_at_300_K_meV_per_K": -0.27, "zero_point_shift_meV": -25, "shift_at_300_K_meV": -91}, "frohlich_coupling": {"hole": 0.57, "electron": 0.28}, "frohlich_binding_meV": {"hole": 15, "electron": 7}, "frohlich_mass_m_e": {"hole": 0.43, "electron": 0.12}, "mean_electronic_permittivity": 7.2, "mean_static_permittivity": 9.7, "mean_polar_phonon_meV": 25, "mean_phonon_meV": 16, "rms_displacement_along_one_axis_pm": {"Se": {"0 K": 4.6, "300 K": 12.1}, "In": {"0 K": 4.3, "300 K": 12.7}}}, "measured": ["Measured on InSe (phase not stated): electronic permittivity 6.2 (in the basal plane).", "Measured on InSe (layered, R3m): electronic permittivity 7.34 (in the basal plane, reflectivity).", "Measured on InSe (phase not stated): electronic permittivity 4.9 (along c).", "Measured on InSe (phase not stated): static permittivity 10.6."], "ground_state": {"method": "r²SCAN+rVV10", "program": "our DFT code", "energy_above_hull_meV_per_atom": 0, "band_gap_eV": 0.8, "magnetic_order": "none"}, "notes_on_the_results": {"notes": ["The thermal expansion is left out, since in the learned potential PET-OMAD, which relaxes the structure in place of DFT, some modes change so steeply with strain that the approximation fails by 300 K, as it does near a soft mode or in a very anharmonic crystal.", "Taken at face value it gives a mean linear coefficient of 28.4 × 10⁻⁶/K.", "Without the expansion there are no totals, and the values at a fixed lattice aren't those of a real crystal.", "Halving that mesh moves the shifts at 0 and 300 K by 9 and 7 meV, and the slope by 0.01 meV/K.", "In a first supercell, of 72 atoms, a phonon branch came out imaginary or nearly so between the calculated wave vectors, so the run was repeated in one of 128 atoms, whose result this is.", "In the first supercell the gap's shifts at a fixed lattice, at 0 and 300 K, were −45 and −133 meV, with a slope of −0.366 meV/K, and may be far off.", "In VASP's runs for the vibrations, the gap between the wave vectors of the ground state's edges is 0.82 eV before any shift.", "The learned potential has no dispersion forces, which layers, chains and molecules need, and that may be why its expansion fails.", "The modes that slide and bend the layers are therefore rough, and so is the slope, which they feed.", "The remaining notes are on the crystal's structure and ground state.", "At its size, the gap in r²SCAN+rVV10 is typically 20 to 40% too narrow, by our tests, and can be under half the real one."]}, "run_times": {"this_property": ["Our DFT code, r²SCAN single point (8 atoms, 128 k-points): 10 s on 4 vCPUs (AMD EPYC).", "Our DFT code, r²SCAN DFPT permittivity and Born charges with their ground state (8 atoms, 128 k-points, 128-point k-mesh for the density and further k-points of its own for the field's response): 21 s on 16 vCPUs (AMD EPYC).", "The learned potential PET-OMAD, relaxation, and quasi-harmonic phonons in supercells (8-atom unit cell): 2.2 min on 4 vCPUs (AMD EPYC)."]}}